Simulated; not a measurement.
{"formula": "K3Ga2As2", "space_group": "Immm", "property": "relaxed structure and formation energy", "method": {"name": "r²SCAN+rVV10", "program": "dft"}, "notes": ["A learned potential took the relaxation's first steps, and DFT finished it. No distortion of lower symmetry was looked for, except any that an order of spins or orbitals brings, so the crystal may be unstable against one.", "The hull is built from a list of measured and predicted phases of these elements, in the same method. Most of those were relaxed by a learned potential and then loosely by DFT, which in a few left the potential's cell as it was.", "The states at the Fermi level are averaged over about 0.1 eV.", "A label such as K1 counts that element's sites, in the structure's order.", "The formation energy is relative to bcc K, α-Ga and grey As.", "Our list of phases has no other structure of this formula, so none was compared."], "structure": {"cell": {"a": 4.029, "b": 5.257, "c": 19.169}, "sites": [["K", "2a", 0, 0, 0], ["K", "4j", 0.5, 0, 0.186], ["Ga", "4i", 0, 0, 0.4375], ["As", "4j", 0.5, 0, 0.3655]], "relaxed_in": "r²SCAN+rVV10", "before_relaxation": {"source": "a calculated one from the Alexandria database", "space_group": "Immm", "cell": {"a": 4.1, "b": 5.371, "c": 19.478}, "sites": [["K", "2a", 0, 0, 0], ["K", "4j", 0.5, 0, 0.1856], ["Ga", "4i", 0, 0, 0.4373], ["As", "4j", 0.5, 0, 0.3652]]}}, "values": {"formation_energy_eV_per_atom": -0.544, "energy_above_hull_meV_per_atom": 0, "cohesive_energy_eV_per_atom": 2.68, "band_gap_eV": 0.0, "states_at_fermi_level_per_eV_per_atom": 0.27, "unenhanced_sommerfeld_coefficient_mJ_per_K2_per_mol_of_atoms": 0.63, "density_g_per_cm3": 3.33, "volume_Å3_per_atom": 29.0, "magnetic_order": "none", "dimensions_of_bonding": 3, "is_polar": false, "nearest_neighbours_Å": {"Ga–Ga": 2.4, "Ga–As": 2.44, "K–As": 3.44, "K–Ga": 3.52}, "neighbours": {"K1": "8 Ga at 3.52 Å, 4 As at 3.68 Å and 6 K (2 at 4.03 and 4 at 4.10 Å)", "K2": "5 As (1 at 3.44 and 4 at 3.46 Å), 2 Ga at 3.54 Å and 8 K (2 at 4.03, 2 at 4.10 and 4 at 4.12 Å)", "Ga": "1 Ga at 2.40 Å, 2 As at 2.44 Å and 6 K (4 at 3.52 and 2 at 3.54 Å)", "As": "2 Ga at 2.44 Å (111° apart) and 7 K (1 at 3.44, 4 at 3.46 and 2 at 3.68 Å) [AsGa₂K₇ tricapped trigonal prism]"}, "lowest_mixture_of_other_formulas": [{"formula": "K3Ga2As3", "space_group": "Cmce", "share_of_atoms": 0.495, "formation_energy_eV_per_atom": -0.608, "structure_is_by_analogy": true}, {"formula": "K6GaAs3", "space_group": "P2_1/m", "share_of_atoms": 0.333, "formation_energy_eV_per_atom": -0.585, "structure_is_by_analogy": true}, {"formula": "KGa3", "space_group": "I-4m2", "share_of_atoms": 0.171, "formation_energy_eV_per_atom": -0.226, "structure_is_from": "the Materials Project"}], "energy_above_that_mixture_meV_per_atom": -10}, "notes_on_the_results": {"notes": ["The relaxed crystal is itself among the listed phases, one from Alexandria.", "No moments survive from a start with parallel spins. The first, coarse run had moments, which died in the relaxation."], "on_the_method": {"known_error": "On compounds with a large volume per atom in our tests, it missed measured formation enthalpies by 0.06 eV per atom and volumes by 1.7% on average. Its competing phases and elements may have used any of our builds. Put on one zero, their energies agreed within 0.13 meV per atom in nine of ten, but about one magnetic run in fifty ended in another state."}}, "run_times": {"relaxation_and_ground_state": ["The learned potential PET-MAD, first guess at the structure, which DFT may not use (7 atoms): 15 s on 4 vCPUs (AMD EPYC).", "r²SCAN+rVV10 single point, 4 runs (7 atoms): from 10 s (160 k-points, light settings) to 27 s (480 k-points) on 4 vCPUs (Intel Xeon), summing to 68 s.", "r²SCAN+rVV10 relaxation (7 atoms, 240 k-points, spin-polarised, 6 steps): 22 s on 16 vCPUs (Intel Xeon).", "r²SCAN+rVV10 single point with band energies (7 atoms, 200 k-points, bands at 186 k-points): 5 s on 16 vCPUs (AMD EPYC).", "Together these used 13 vCPU-minutes."]}}